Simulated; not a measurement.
{"property": "binding energies and charge levels of a defect pair", "host": "rutile TiO₂", "formula": "TiO2", "space_group": "P4_2/mnm", "defect": "Mg on a site of Ti next to Mg on a site of Ti", "symbol": "Mg_Ti–Mg_Ti", "method": "The defects' values and the gaps are calculated by DFT, and not measured. The main ones are the hybrid HSE06's, with r²SCAN's beside them where those were obtained. The program is the DFT code, a plane-wave PAW code, at 420 eV, with one mean-value k-point in each supercell. In every functional the cell is held at r²SCAN's lattice, and the host's sites and the distances between them are r²SCAN's. At each charge r²SCAN relaxed many starts in the small cell (sites, bonds made or broken, spins and random moves), and the best of those in the main cell. HSE06 then relaxed the best few at the charges that might be stable, with further starts where a carrier might settle on one atom. Charged cells have Kumagai and Oba's correction (Phys. Rev. B 89, 195205), by our own code, with the static permittivity. Band edges are the perfect crystal's in the same functional, a hybrid's from a coarse mesh plus r²SCAN's change to a fine one, and they aren't shifted to the measured gap. As a check of the size, r²SCAN's lowest structures were relaxed again in the large cell. There is no spin–orbit coupling, dispersion term or vibrational energy. Each run's spin is collinear and fixed. Open shells with no net spin were tried only on dangling bonds in a covalent crystal, or where some moments had turned over by themselves. Holes on separate anions were mostly tried only with parallel spins, so their net spin is undecided.", "known_error": "Against 60 measured levels of pairs, most of them in Si and none a deep one in an oxide, this method's HSE06 missed by 0.09 eV on average and by at most 0.42, so close levels or spins may be in the wrong order, and 14 of the 60 came out metastable or at or beyond a band's edge. Against 18 measured binding energies HSE06 missed by 0.21 eV on average and by at most 0.74, nearly always binding too strongly. Other functionals' values weren't checked against measurements. Levels in wide-gap oxides and nitrides are probably less sure, since they move with the share of exact exchange. The large cell moved about 95% of r²SCAN's levels and bindings by 0.09 eV or less, though it tends to move a layered host's further. Searching 61 defects again, with three times the random moves, found a lower state in HSE06 for 5 of them, by 0.2 to 0.5 eV, and at 7 of 183 stable charges.", "definitions": "The two parts are nearest neighbours of their kinds of site, and an interstitial lies beside its partner or on an atom beside it. A binding energy is the separate parts' energy less the pair's, so it's positive where they attract. At a fixed charge the parts share it in the cheapest way that their counted states allow, which may leave a hole (h⁺) or an electron (e⁻) to the crystal. At a given Fermi level each has its own stable charge, and electrons come and go at that level. A neutral defect is the lowest of its neutral state and its charged ones with their carriers given to the crystal, at the band's edge or self-trapped. Each charge has the lowest sites, shape and spin that were found for it, so a level may join states on unlike sites. Levels are thermodynamic. Stable charges, structures and unlabelled values are HSE06's. A level at or just beyond an edge is of a localised state, and may lie inside the real gap, above all where HSE06's is too narrow. Another functional's values are for the same charges, from its own valence band, and may lie outside its own gap. They're left out where no such state was obtained in it, or its lowest isn't counted. A state isn't counted if a carrier has over 30% of its weight spread on the far half of the atoms, so shallow, hydrogen-like levels are missing, and such a donor or acceptor shows as charged across the gap. Nor is one in which the host breaks down at an extreme charge, by joining its anions with more holes than the parts bring or by further atoms leaving their sites, though most that have a milder charge's shape do count, as do most pairs with v_O at +2. Such states weren't searched in full. A state's energy is its cell's less the perfect cell's, with its electrons exchanged at the valence band's top and no reservoir for its atoms. Its nearest atoms are in Å from its middle. An atom's moment is the spin in its share of the cell, which can be a neighbour's dangling bond's. A small v is a vacancy.", "notes_with_values_in_HSE06_unless_they_name_another_method": ["Some of these results are doubtful; see the notes after them."], "band_gap_eV": {"HSE06": 3.38, "r2SCAN": 2.22}, "binding_energies": {"at_fixed_charge": [{"reaction": "Mg_Ti(0) + Mg_Ti(0) → Mg_Ti–Mg_Ti(0)", "doubt": "Undecided, since in HSE06 it would move by -0.8 eV with the rearranged states that aren't counted.", "binding_eV": {"HSE06": 0.93}}, {"reaction": "Mg_Ti(-2) + Mg_Ti(-2) → Mg_Ti–Mg_Ti(-4)", "binding_eV": {"HSE06": -0.04, "r2SCAN": -0.11, "r2SCAN_in_the_large_cell": -0.15}}], "by_fermi_level_in_HSE06": [{"fermi_level": "the host's own trapped hole's", "reaction": "Mg_Ti(0) + Mg_Ti(0) → Mg_Ti–Mg_Ti(0)", "doubt": "Undecided, since in HSE06 it would move by -1.7 eV with the rearranged states that aren't counted.", "binding_eV": {"HSE06": 0.93}}, {"fermi_level": "mid-gap", "reaction": "Mg_Ti(-2) + Mg_Ti(-2) → Mg_Ti–Mg_Ti(-4)", "binding_eV": {"HSE06": -0.04}}, {"fermi_level": "the host's own trapped electron's", "reaction": "Mg_Ti(-2) + Mg_Ti(-2) → Mg_Ti–Mg_Ti(-4)", "binding_eV": {"HSE06": -0.04}}], "between_neutral_defects_in_HSE06": {"binding_eV": {"HSE06": 0.93}, "with_their_carriers_in_the_crystal": []}}, "stable_charges_in_HSE06": [0, -4], "charge_transition_levels": [{"transition": "(0/-4)", "above_valence_band_eV": {"HSE06": 0.64, "r2SCAN": -0.13, "r2SCAN_in_the_large_cell": -0.09}, "below_conduction_band_in_HSE06_eV": 2.74}], "levels_of_metastable_charges_between": [{"transition": "(0/-1)", "above_valence_band_eV": {"HSE06": 0.8, "r2SCAN": -0.03}, "below_conduction_band_in_HSE06_eV": 2.58}, {"transition": "(-1/-2)", "above_valence_band_eV": {"HSE06": 0.63, "r2SCAN": -0.05}, "below_conduction_band_in_HSE06_eV": 2.75}, {"transition": "(-2/-3)", "above_valence_band_eV": {"HSE06": 0.74, "r2SCAN": -0.17}, "below_conduction_band_in_HSE06_eV": 2.65}, {"transition": "(-3/-4)", "above_valence_band_eV": {"HSE06": 0.4, "r2SCAN": -0.28}, "below_conduction_band_in_HSE06_eV": 2.99}], "parts_alone": {"Mg_Ti": {"stable_charges_in_HSE06": [0, -2], "charge_transition_levels": [{"transition": "(0/-2)", "above_valence_band_eV": {"HSE06": 0.4}, "below_conduction_band_in_HSE06_eV": 2.99}], "levels_of_metastable_charges_between": [{"transition": "(0/-1)", "above_valence_band_eV": {"HSE06": 0.5}, "below_conduction_band_in_HSE06_eV": 2.88}, {"transition": "(-1/-2)", "above_valence_band_eV": {"HSE06": 0.29}, "below_conduction_band_in_HSE06_eV": 3.09}]}}, "states": [{"method": "HSE06", "charge": 0, "stable_for_fermi_levels_eV": [0.0, 0.64], "net_spin_μB": 0, "structure": "One Mg lies on a 6-fold site of Ti, with 6 O at 1.90 to 2.45 Å. One Mg lies on a 6-fold site of Ti, with 6 O at 1.94 to 2.17 Å. One O lies between the sites, with 2 O at 1.42 to 1.43 Å and 2 Mg at 2.17 to 2.45 Å. A 3-fold site of O is empty, 2.20 Å from the Mg, 2.16 Å from the Mg and 1.36 Å from the O.", "energy_eV": {"HSE06": 1161.102}, "of_which_Kumagai_Oba_correction_eV": 0, "nearest_atoms": ["Mg -1.19 -1.58 -0.62", "Mg 1.44 0.94 1.00", "O -0.56 0.63 0.22", "O -1.63 -0.09 0.82", "O -0.35 1.95 0.72", "O -2.59 -2.87 -0.58", "O 2.17 1.89 2.53", "O 2.65 -0.57 0.87", "O -0.12 -2.26 -2.15", "O 2.09 1.77 -0.69", "O -0.13 -2.25 0.95", "O -1.95 -0.44 -2.13", "O 0.39 -0.05 2.53", "Ti 1.36 1.12 -2.28", "O -2.59 1.89 -0.64"], "next_state_found": {"method": "HSE06", "higher_by_eV": {"HSE06": 0.13}, "net_spin_μB": 0, "structure": "One Mg lies between the sites, with 5 O at 1.86 to 2.15 Å. One O lies 0.94 Å from a 6-fold site of Ti, with 2 O at 1.40 to 1.42 Å and 1 Mg at 2.10 Å. One Mg lies on a 6-fold site of Ti, with 5 O at 1.92 to 2.06 Å. A 3-fold site of O is empty, 2.80 Å from the Mg, 1.81 Å from the O and 2.12 Å from the Mg."}}, {"method": "HSE06", "charge": -1, "stable_for_fermi_levels_eV": null, "net_spin_μB": 1, "structure": "One Mg lies 0.35 Å from a 6-fold site of Ti, with 6 O at 1.90 to 2.07 Å. One Mg lies on a 6-fold site of Ti, with 6 O at 1.98 to 2.26 Å. Those two atoms are 3.16 Å apart. Of the host's other atoms, these have drawn together: O–O from 2.78 to 1.31 Å. Of the host's other atoms, these have drawn apart: Ti–O from 1.95 to 2.91 Å. Its largest moments, in μB, are 0.48 on O and 0.45 on O.", "energy_eV": {"HSE06": 1161.902}, "of_which_Kumagai_Oba_correction_eV": 0.081}, {"method": "HSE06", "charge": -2, "stable_for_fermi_levels_eV": null, "net_spin_μB": 0, "structure": "One Mg lies on a 6-fold site of Ti, with 6 O at 2.02 to 2.15 Å. One Mg lies on a 6-fold site of Ti, with 6 O at 2.02 to 2.21 Å. Those two atoms are 3.67 Å apart. Of the host's other atoms, these have drawn together: O–O from 2.78 to 1.45 Å. Of the host's other atoms, these have drawn apart: O–Ti from 1.95 to 2.91 Å.", "energy_eV": {"HSE06": 1162.532}, "of_which_Kumagai_Oba_correction_eV": 0.128}, {"method": "HSE06", "charge": -3, "stable_for_fermi_levels_eV": null, "net_spin_μB": 1, "structure": "One Mg lies on a 6-fold site of Ti, with 6 O at 2.00 to 2.06 Å. One Mg lies on a 6-fold site of Ti, with 6 O at 2.00 to 2.06 Å. Those two atoms are 3.01 Å apart. Its largest moments, in μB, are 0.91 on O.", "energy_eV": {"HSE06": 1163.269}, "of_which_Kumagai_Oba_correction_eV": 0.212}, {"method": "HSE06", "charge": -4, "stable_for_fermi_levels_eV": [0.64, 3.38], "net_spin_μB": 0, "structure": "One Mg lies on a 6-fold site of Ti, with 6 O at 2.01 to 2.07 Å. One Mg lies on a 6-fold site of Ti, with 6 O at 2.01 to 2.07 Å. Those two atoms are 2.95 Å apart.", "energy_eV": {"HSE06": 1163.665}, "of_which_Kumagai_Oba_correction_eV": 0.234, "nearest_atoms": ["Mg 0.00 0.00 -1.48", "Mg 0.00 0.00 1.48", "O -0.96 -0.96 0.00", "O 0.96 0.96 0.00", "O 1.46 -1.46 1.48", "O -1.46 1.46 -1.48", "O -1.46 1.46 1.48", "O 1.46 -1.46 -1.48", "O 0.93 0.93 3.07", "O -0.93 -0.93 3.07", "O -0.93 -0.93 -3.08", "O 0.93 0.93 -3.07"], "next_state_found": {"method": "HSE06", "higher_by_eV": {"HSE06": 0.04}, "net_spin_μB": 0, "structure": "One Mg lies on a 6-fold site of Ti, with 6 O at 2.02 to 2.06 Å. One Mg lies on a 6-fold site of Ti, with 6 O at 2.00 to 2.07 Å. Those two atoms are 3.59 Å apart."}}], "search": {"charges_tried": [-6, -5, -4, -3, -2, -1, 0, 1, 2], "r2SCAN_relaxations_in_the_small_cell": 537, "r2SCAN_relaxations_in_the_main_cell": 53, "HSE06_relaxations": 61}, "host_crystal": {"lattice": "relaxed in r²SCAN", "primitive_cell_Å": ["0.0000 0.0000 2.9535", "4.5969 0.0000 0.0000", "0.0000 4.5969 0.0000"], "atoms_Å": ["Ti 0.0000 0.0000 0.0000", "Ti 2.2985 2.2985 1.4767", "O 1.4004 1.4004 0.0000", "O 3.1965 3.1965 0.0000", "O 0.8980 3.6989 1.4767", "O 3.6989 0.8980 1.4767"], "static_permittivity_in_r2SCAN_xx_yy_zz": ["taken as 300, since a polar vibration is very soft", "taken as 300, since a polar vibration is very soft", "taken as 300, since a polar vibration is very soft"], "supercells": {"small": {"atoms": 78, "nearest_image_Å": 9.7}, "main": {"atoms": 144, "nearest_image_Å": 12.8, "matrix": [[3, 0, 2], [-3, 2, 0], [-3, 0, 2]], "k_point": [0.23, -0.23, 0.25]}, "large": {"atoms": 324, "nearest_image_Å": 16.4}}}, "notes_on_the_results": {"notes_with_values_in_HSE06_unless_they_name_another_method": ["This host has a very soft polar vibration, so its defects' energies depend more than most on the cell and the lattice.", "Mg_Ti–Mg_Ti(0) has more of the host's atoms off their sites than at -4, so its further carriers may be held by the rearranged host as much as by the defect.", "Mg_Ti–Mg_Ti(-4) fits a point charge poorly, so its correction may be off by 0.2 eV, by a rough estimate.", "Mg_Ti–Mg_Ti(+1) has a state in which atoms of the host have joined or left their sites to take the further holes, which isn't counted. It would lie under the less positive charges for a Fermi level below 0.68 eV.", "As the cell gives it, Mg_Ti would also take the charge -3 within 0.3 eV of the conduction band. That isn't counted, as those electrons may be the host's own, and so may those of any level as near to that band.", "Mg_Ti(+2) has a state in which atoms of the host have joined or left their sites to take the further holes, which isn't counted. It would lie under the less positive charges for a Fermi level below 0.59 eV.", "In HSE06 the host traps a hole by itself, 0.20 eV from the band's edge, so a further one that a defect holds no more than 0.05 eV deeper isn't counted.", "In HSE06 the host traps an electron by itself, 0.10 eV from the band's edge, so a further one that a defect holds no more than 0.05 eV deeper isn't counted."]}, "run_times": ["search of many r²SCAN relaxations, four at a time, in the small cell, 11 runs (78 atoms): 422 to 1,804 s each on 16 vCPUs (AMD EPYC, Intel Xeon).", "r²SCAN relaxation, in the main cell, 54 runs: 44 to 404 s each on 8 vCPUs (AMD EPYC, Intel Xeon).", "HSE06 band edges, in the primitive cell (6 atoms): 9 s on 32 vCPUs (AMD EPYC).", "r²SCAN band edges, in the primitive cell, 2 runs (6 atoms): 6 to 11 s each on 32 vCPUs (AMD EPYC).", "HSE06 relaxation, in the main cell, 62 runs: 6 to 28 s each on one H100.", "r²SCAN relaxation, in the large cell: 66 s on 32 vCPUs (AMD EPYC).", "r²SCAN relaxation, in the large cell, 3 runs: 7 to 10 s each on one H100."]}